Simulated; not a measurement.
{"formula": "C12H9Br2NO2S", "space_group": "P-1", "property": "band gap under pressure", "method": {"name": "r²SCAN+rVV10, from cells of slightly less and more volume with the shape and atoms relaxed, at 0 K", "program": "dft", "known_error": "In our tests of r²SCAN on nine mostly stiff crystals without moments, the gap's dE/d ln V was on average 1.0 eV from the measured one and its dE/dP 7 meV per GPa, though a soft crystal's error per GPa can be many times that."}, "notes": ["Its molecules, chains or layers are only weakly bound to one another, so the modulus, and any slope per GPa, is rough.", "The remaining notes are on the crystal's structure and ground state.", "In a crystal of molecules, the gap in r²SCAN+rVV10 was typically 35 to 45% narrower than by G₀W₀ in our tests."], "caution": "Some of these results are doubtful; see the notes after them.", "structure": {"cell": {"a": 7.776, "b": 8.35, "c": 10.303, "alpha": 78.63, "beta": 84.92, "gamma": 72.6}, "sites": [["C", "2i", 0.0389, 0.3763, 0.1688], ["C", "2i", 0.0826, 0.7714, 0.0122], ["C", "2i", 0.0998, 0.1798, 0.0132], ["C", "2i", 0.1432, 0.5766, 0.8576], ["C", "2i", 0.1584, 0.2556, 0.1028], ["C", "2i", 0.2034, 0.6494, 0.9483], ["C", "2i", 0.189, 0.9211, 0.6061], ["C", "2i", 0.2135, 0.0785, 0.5522], ["C", "2i", 0.249, 0.7923, 0.5314], ["C", "2i", 0.2966, 0.1105, 0.4297], ["C", "2i", 0.3283, 0.8225, 0.4064], ["C", "2i", 0.3542, 0.9819, 0.353], ["H", "2i", 0.0899, 0.4349, 0.2359], ["H", "2i", 0.1306, 0.8252, 0.0842], ["H", "2i", 0.1253, 0.898, 0.7028], ["H", "2i", 0.1963, 0.0878, 0.962], ["H", "2i", 0.2385, 0.4805, 0.8094], ["H", "2i", 0.232, 0.6674, 0.5697], ["H", "2i", 0.3203, 0.2328, 0.3941], ["H", "2i", 0.3448, 0.6102, 0.9704], ["H", "2i", 0.5313, 0.0864, 0.825], ["O", "2i", 0.4228, 0.3206, 0.1985], ["O", "2i", 0.4896, 0.1699, 0.0075], ["N", "2i", 0.439, 0.0103, 0.2279], ["S", "2i", 0.3905, 0.1995, 0.1294], ["Br", "2i", 0.1304, 0.2596, 0.6493], ["Br", "2i", 0.3985, 0.6414, 0.3093]], "relaxed_in": "r²SCAN+rVV10", "starting_structure": "a measured one from the Crystallography Open Database"}, "values": {"gap_slope_with_pressure_meV_per_GPa": -39.9, "gap_slope_with_log_volume_eV": 0.43, "least_direct_gap_slope_with_log_volume_eV": 0.43, "hydrostatic_bulk_modulus_GPa": 10.7}, "ground_state": {"method": "r²SCAN+rVV10", "program": "dft", "energy_above_hull_meV_per_atom": 306, "band_gap_eV": 3.45, "magnetic_order": "none"}, "notes_on_the_results": {"notes": ["With 2% less and more volume (steps of 0.02 in ln V), and the shape and atoms relaxed, the pressure changes by +0.23 and −0.19 GPa, which is a bulk modulus of 10.7 GPa. Each 1% of volume changes a by 0.33%, b by 0.32% and c by 0.35%, and the angles too.", "The r²SCAN+rVV10 gap changes by −8 meV when squeezed and by +9 meV when stretched, so dE/d ln V is 0.43 eV and dE/dP is −39.9 meV per GPa.", "The gap stays direct, so the least direct gap has nearly the same slope.", "A slope of under 1 eV in the volume is within the method's error, so even its sign is unsure.", "The remaining notes are on the crystal's structure and ground state.", "Its volume ends 7% smaller than in the measured structure from which it began. The calculation leaves out thermal and zero-point expansion."]}, "run_times": {"this_property": ["r²SCAN+rVV10 relaxation in a fixed cell, 11 runs (54 atoms, 75 k-points): from 40 s (4 steps) to 3.3 min (8 steps) on 16 vCPUs (Intel Xeon), summing to 20 min.", "r²SCAN+rVV10 single point with band energies, 3 runs (54 atoms, 18 k-points, bands at 64 k-points): 21 to 37 s each on 16 vCPUs (Intel Xeon), summing to 89 s.", "Together these used 5.6 vCPU-hours."]}}